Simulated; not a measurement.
{"formula": "Ca4ZnO5", "space_group": "I4", "property": "lattice thermal conductivity", "of": {"temperature_K": 300}, "method": {"name": "the phonons' Boltzmann equation with three-phonon, four-phonon and isotope scattering, and wave-like tunnelling between branches, on forces from r²SCAN", "program": "The DFT code, phono3py 4.13 and FourPhonon 1.3, with our own scripts for the force constants", "known_error": "In our tests near 300 K, some in PBEsol, crystals that were too anharmonic for this method or had imaginary modes came out at 0.3 to 4 times the measured value."}, "notes": ["The crystal is taken as perfectly ordered, and any mixing of its elements on one kind of site, as in a solid solution, would usually lower the conductivity, and greatly if their masses differ widely.", "An element's sites are numbered in the order in which the structure lists them.", "Wavevectors q are in the reciprocal axes of the conventional cell.", "The remaining notes are on the crystal's structure and ground state.", "The gap in r²SCAN is typically 20 to 30% too narrow, by our tests."], "caution": "Some of these results are doubtful; see the notes after them.", "values": {"conductivity_W_per_m_K": null}, "structure": {"cell": {"a": 7.385, "c": 4.776}, "sites": [["Ca", "8c", 0.1011, 0.2965, 0], ["Zn", "2a", 0, 0, 0.4659], ["O", "2a", 0, 0, 0.0358], ["O", "8c", 0.0942, 0.2891, 0.5036]], "relaxed_in": "r²SCAN", "starting_structure": "a calculated one from the Alexandria database"}, "ground_state": {"method": "r²SCAN", "program": "dft", "energy_above_hull_meV_per_atom": 61, "magnetic_order": "none"}, "notes_on_the_results": {"notes": ["The conductivity isn't settled, since at 300 K the calculated widths of its phonons are on average 12.3% of their frequencies, and we trust this perturbation theory only up to 8%. Without four-phonon scattering, whose calculated rates are unsure once they are so high, the mean width would be 6.7%. The fitted force constants give no imaginary phonon.", "The solution itself came to 2.65 W/(m K), as a mean over directions. That and the figures below may be far off, and count as no values. In our tests, crystals that were too anharmonic mostly came out at 0.4 to 0.9 times their measured conductivities, but CuI at 4 times. The force constants were fitted to the forces in 142 randomly displaced supercells, with Born charges found by perturbation theory with r²SCAN.", "By direction, the solution came to 2.76 W/(m K) in the plane of a and b, and 2.43 along c.", "The heat capacity is 2.68 MJ/(m³ K). In displacements as large as classical thermal motion's, the cubic forces are 16% of the harmonic ones. The strongest bonds set that figure, which says little of a loosely held atom. Over all the modes, most of which carry little heat, the phonons' widths are on average 12.3% of their frequencies, and would be 6.7% without four-phonon scattering. Four-phonon collisions make 23% of the scattering of those that carry the heat.", "Half of the heat is carried by phonons below 52 cm⁻¹, and nine tenths below 339, in a spectrum that reaches 578. Half is carried by free paths of over 21 nm, in modes that hold 0.17% of the heat capacity. Half is carried by phonons that are faster than 4.1 km/s, and half by those that live longer than 4.5 ps. These medians follow whichever modes still carry the heat, so more scattering can raise them.", "By frequency, in steps of 50 cm⁻¹ from zero, the shares of the heat are 48, 16, 6, 4, 6, 3, 8, 2 and 2%, with 5% above 450. By branch, counted from the lowest at each wavevector, the first 6 carry 8, 45, 12, 2, 4 and 1%, and the other 24 together 28%.", "These are the 8 modes with the largest shares of the heat on this mesh of 882 wavevectors, each with its number of equivalent wavevectors, its frequency, speed and lifetime, and their joint share: branch 2 at q = (1/7, 0, 0), ×4, 28 cm⁻¹, 4.3 km/s, 87 ps, 19.4%; branch 2 at q = (1/7, 1/7, 0), ×4, 39 cm⁻¹, 4.2 km/s, 42 ps, 8.1%; branch 2 at q = (0, 0, 1/9), ×2, 33 cm⁻¹, 4.2 km/s, 45 ps, 6.1%; branch 2 at q = (1/7, 0, 1/9), ×8, 43 cm⁻¹, 4.1 km/s, 9.7 ps, 3.9%; branch 1 at q = (0, 0, 1/9), ×2, 33 cm⁻¹, 4.1 km/s, 28 ps, 3.8%; branch 3 at q = (1/7, 0, 0), ×4, 47 cm⁻¹, 7.1 km/s, 4.6 ps, 2.9%; branch 3 at q = (1/7, 0, 1/9), ×8, 71 cm⁻¹, 6.4 km/s, 2.7 ps, 2.7%; branch 3 at q = (0, 0, 1/9), ×2, 54 cm⁻¹, 6.5 km/s, 7.8 ps, 2.6%. The modes nearest Γ also stand for the longer waves that the mesh misses, so their shares, and those of the lowest frequencies, depend on the mesh. The four-phonon rates are sampled at random, so the lifetime and share of a mode that is scattered mostly that way can be far off.", "It would be 28% higher without four-phonon scattering, the same with one isotope of each element, and the same by relaxation times, which treat every collision as resisting the flow. Tunnelling between modes gives 25% of it, or 0.67 W/(m K), which is left out of the shares of the heat above. Our own correction for the longest sound waves, which phono3py's mesh samples poorly, gives 15% of the conductivity. In grains of 100 nm, whose walls scatter every phonon, it is 1.94 W/(m K), or 73% as much. Of the heat in those grains, tunnelling aside, half is carried below 137 cm⁻¹ and nine tenths below 416, and the lowest three branches carry 47%. With the bulk crystal's tunnelling, the conductivity within such a grain is 1.99 W/(m K) along a, 1.99 along b and 1.84 along c. Tunnelling isn't calculated again for the mean values without four-phonon scattering, with one isotope of each element and in grains, but is held at 0.67 W/(m K).", "By the fitted force constants, the lowest optical mode at Γ is 102 cm⁻¹, moving the atoms mostly perpendicular to c, with 70% of its kinetic energy on Zn, 19% on O (18% on O2) and 11% on Ca; and the lowest mode of the waves that double the cell, at q = (1/2, 1/2, 0), is 82 cm⁻¹, moving the atoms mostly perpendicular to c, with 87% of its kinetic energy on Zn and 11% on Ca.", "At 300 K its phonons are strongly damped. Heat then also shifts their frequencies, which is left out, and can change the value by a third or more.", "A separate calculation of its harmonic spectrum, by frozen waves, found no imaginary mode at its own wavevectors."]}, "run_times": {"this_property": ["Drawing of randomly displaced supercells: 2 s on 4 vCPUs (AMD EPYC).", "r²SCAN single point, 126 runs: from 11 s (30 atoms, 9 k-points) to 31 s (50 atoms, 2×2×2 k-mesh) on 4 vCPUs (AMD EPYC), summing to 46 min.", "r²SCAN single point, 20 runs (50 atoms): from 9 s to 12 s (both of those: 9 k-points) on 16 vCPUs (AMD EPYC), summing to 3.5 min.", "r²SCAN DFPT permittivity and Born charges with their ground state (10 atoms, 81 k-points, further k-points of its own for the field's response): 9 s on 16 vCPUs (AMD EPYC).", "phono3py and FourPhonon, phonon Boltzmann transport with three-phonon scattering and randomly sampled four-phonon processes, after a fit of force constants to given forces (10 atoms, 882 three-phonon q-points): 3.7 min on 16 vCPUs (Intel Xeon).", "Together these used 5.0 vCPU-hours."]}}